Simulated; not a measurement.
{"formula": "CaNiRuP2", "space_group": "I-4m2", "property": "magnetic ground state among collinear orders", "method": {"name": "r²SCAN", "program": "dft", "known_error": "On metals of V to Ni other than oxides and halides in our tests, it told rightly whether a magnet has a net moment or is an antiferromagnet in 82 of 96, made strong magnets' net moments 14% too large on average, and gave moments to 13 of 22 that have no magnetic order. Its competing phases and elements may have used any of our builds. Put on one zero, their energies agreed within 0.13 meV per atom in nine of ten, but about one magnetic run in fifty ended in another state."}, "notes": ["The moments are spins alone, and a site's is that within a sphere whose radius is about 0.4 of its atom's shortest bond.", "Plain r²SCAN's moments in the antiferromagnetic metals that we tested were about right where the measured ones are large, but 1 to 2 μB too high where those are about 2 μB or less. Plain r²SCAN also gives moments, small or large, to many metals that have no magnetic order."], "caution": "Some of these results are doubtful; see the notes after them.", "structure": {"cell": {"a": 3.914, "c": 9.806}, "sites": [["Ca", "2a", 0, 0, 0], ["Ni", "2c", 0, 0.5, 0.25], ["Ru", "2d", 0, 0.5, 0.75], ["P", "4e", 0, 0, 0.3764]], "relaxed_in": "r²SCAN", "starting_structure": "a calculated one from the Open Quantum Materials Database"}, "values": {"magnetic_order": "antiferromagnetic", "kind_of_order_is_decided_in_this_method": true, "net_moment_μB_per_formula_unit": 0.0, "site_moments_μB": {"Ni": [0.36, -0.36], "Ru": [0.23, -0.23]}, "list_of_orders": [{"order": "the ground state's order (spins opposed in none of the Ni–Ni pairs at 3.91 Å and all of the Ni–Ru pairs at 4.90 Å)", "energy_meV_per_magnetic_atom": -7.3}, {"order": "spins opposed in all of the Ni–Ni pairs at 3.91 Å (no moment on Ru)", "energy_meV_per_magnetic_atom": -2.9}, {"order": "parallel spins", "energy_meV_per_magnetic_atom": 0}]}, "ground_state": {"method": "r²SCAN", "program": "dft", "energy_above_hull_meV_per_atom": 86}, "notes_on_the_results": {"notes": ["By their coarse meshes of k-points, the list's energies can be several meV off.", "Spins are parallel out to 3.91 Å, and opposed in all of the Ni–Ru pairs at 4.90 Å and in none of the Ni–Ni pairs at 5.54 Å. The spins form alternating (001) layers, 4.9 Å apart. DFT often gives a metal weak moments that the real one lacks, so this one's may not be real.", "This is the lowest state found from nine collinear starts. The list's distances and energies, per Ni or Ru atom, are from rougher runs with fewer k-points, on the structure relaxed from parallel spins. With the full k-points, and relaxed only where that promised a gain, this state lies 6.2 meV per Ni or Ru atom below parallel spins. Relaxing this order promised next to no gain, so its structure is the one to which the parallel start relaxed. The list leaves out the state without moments, which lies at +7.2."]}}